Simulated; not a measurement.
{"property": "core-level binding energies and their shifts (XPS)", "surface": "fluorinated monoclinic HfO₂(-111), with 18.3 F per nm²", "species": "SF4 (sulfur tetrafluoride), after a reaction on the surface. It is split into F3S (with no bond to the surface) and F (bonded to the surface's Hf). Within the adsorbate 1 S–F bond opened. Within the slab 2 Hf–F bonds opened.", "structure_from": "r²SCAN+rVV10 in our DFT code relaxed it, after a search with a learned potential. That search was for the whole adsorbate and met this product on the way, so other products may lie lower, and the barrier to it wasn't calculated. In that functional it lies at -1.06 eV from the clean slab and the free adsorbate.", "series": ["Core levels of the products of the adsorption of fluorinating gases on fluorinated monoclinic HfO₂(-111), with 18.3 F per nm², changing the gas", "Core levels of the products of the adsorption of compounds of S on fluorinated monoclinic HfO₂(-111), with 18.3 F per nm², changing the ligands", "Core levels of the products of the adsorption of the compounds MF4 on fluorinated monoclinic HfO₂(-111), with 18.3 F per nm², changing the central atom M", "Core levels of the products of the adsorption of SF4 on monoclinic HfO₂(-111), changing how the surface is ended"], "slab": "The slab was cut from the bulk crystal, with 3 trilayers, of which the lowest is held. Some of the top layer's O were each exchanged for two F, at places that were sought with the learned potential PET-MAD and ranked in r²SCAN+rVV10. That layer is an oxyfluoride, with about a quarter of the F below the surface. Its back has the same ending, which is held too. Here its cell has 52 F, 36 Hf, 48 O and S in all, on 1.31 nm², which makes 0.76 of the added species per nm². The clean face is metastable, as a rearranged form of a slab of 132 atoms lies about 2.0 eV lower in r²SCAN+rVV10.", "definition": "A binding energy is the energy that takes one electron out of that atom's core shell, with the other electrons relaxed and the nuclei held, as in the main line of an X-ray photoelectron spectrum (XPS). It counts from the clean face's vacuum level, with the substrate's own lines held where they are on the clean face, as spectra are aligned in practice. A measured spectrum counts from the sample's Fermi level, and so lies several eV lower, so it's the distances between the lines here, the substrate's included, that compare with one. A shift is this line less the other, so that a positive one is a higher binding energy. Its initial-state part is the change in the depth of the shell's Kohn–Sham level without a hole, and its final-state part is the rest, which is negative where the hole is better screened. Satellites, multiplets and vibrations are left out.", "method": "Plane-wave PAW DFT in VASP 6.6.1, in r²SCAN, HSE06 and PBEsol, all on that one structure, with a cutoff of 450 eV, real-space projectors, Gaussian smearing of 0.05 eV, the Γ point, and the Coulomb kernel cut off across the vacuum. The PAW files are F, Hf_sv_GW, O and S_GW. Each energy is the difference of two self-consistent total energies, with and without the hole (ΔSCF). The hole is spherical and has no spin, and the rest of the core is frozen. The runs have no spin. The electron leaves the slab. Our own classical correction turns the thin slab, with a hole in every cell, into a thick solid with one hole. It treats the hole as a charge in a layered dielectric (after Komsa and Pasquarello, Phys. Rev. Lett. 110, 095505, 2013), whose permittivity is the slab's own answer to a field in r²SCAN. With a hole the bands' fillings are held, with few or no empty bands, so VASP's warnings of too few bands and of their order are expected. The energy is minimised until a step gains under 3 meV, or for at most 16 steps (twice, if those still gain over 30), in PBEsol from the ground state's orbitals, and then in each other functional from the last one's. That aims at the state which grows out of the ground state, though where the hole pulls an empty level down, electrons can drift into it. Charges are Bader's, from critic2, and count the hole's own. They're only a rough guide to a shift, since a hole makes its atom's basin swell, and the border between two atoms of one element moves easily. So a species' gain of Bader electrons overstates what the hole draws from the slab, most of all where its atom is bonded to the surface. A bond here is a distance within about 0.4 Å of the sum of two covalent radii.", "scale": "The calculation gives only differences, so each functional is made to match one measured line of each element, which no shift depends on: F 1s at 694.31 eV in HF gas (as given by Beach, 1985); S 2p3/2 at 170.2 eV in H2S gas (as given by Jolly, 1980); Hf 4f7/2 at 14.2 eV from the Fermi level in hafnium (as given by the X-Ray Data Booklet), with HSE06 made to match r²SCAN on HfCl4 gas instead; O 1s at 539.9 eV in H2O gas (as given by Ozaki et al., 2016). ", "known_errors": "Our lab check was on OH, water and small molecules on oxides, half of them on TiO₂. r²SCAN missed 14 measured shifts between two lines of one element in one sample by 0.30 eV on average, or 11% of their mean size (HSE06 by 0.31 eV and PBEsol by 0.29 eV), and by 1.1 at most, and had the right sign in 14 of the 14 of 0.2 eV or more. It missed 4 distances between lines of unlike elements by 0.34 eV on average, or 0.16% (HSE06 by 0.26 eV and PBEsol by 0.53 eV), and by 0.5 at most. That met our own marks. It had no case like this one, with such a species on this sort of substrate, so these values' errors may be larger. A transition metal's own line in a compound is less sure: r²SCAN missed 6 measured shifts of Ti, Cr, Fe and Co between gases by 0.45 eV on average, or 18% (HSE06 by 0.30 eV). The scale of Hf is set in a metallic crystal, and carries over to other materials less well. On such scales r²SCAN's binding energies of gases were off from measurements by -0.1 to +0.1 eV for Sn, -1.2 to -0.3 eV for Ti, -1.1 to -0.3 eV for Cr, +0.3 to +0.4 eV for Fe and +0.2 to +0.9 eV for Co (at most 0.3%), and no other element was tested. A distance between such a line and another element's has that error too, and shifts between like compounds should be surer. On the molecules by which we chose the PAW files, r²SCAN's shifts differed on average from those of all-electron PySCF, whose whole core relaxes, by 0.03 eV for F (3%; 8 molecules; 0.01 eV in the final-state part alone), 0.29 eV for S (6%; 6 molecules; 0.05 eV in the final-state part alone), 0.04 eV for Hf (2%; 3 molecules; 0.25 eV in the final-state part alone) and 0.03 eV for O (2%; 8 molecules; 0.05 eV in the final-state part alone). In tests on a few insulators and semiconductors, a line moved by 0.03 eV on average and 0.16 at most with the holes twice as far apart, at the same coverage (21 holes, in PBEsol); by 0.03 eV on average and 0.10 at most with a thicker slab (9 holes, in PBEsol); by 0.01 eV on average and 0.08 at most with a finer k-mesh (15 holes, in PBEsol); by 0.03 eV on average and 0.13 at most with a cutoff of 600 eV and exact projectors (9 holes, in r²SCAN). Between our thin slabs of one compound, the distance of the substrate's own lines from each other varies by up to about 0.4 eV (0.7 in SrTiO₃). No shift of a surface species from a free molecule was checked against measurements, and such a one also has the error of the face's vacuum level. The lines are for this coverage, and include the field of the species in the other cells. In three PBEsol tests outside metals, a quarter of the coverage moved a line by 0.14 to 0.37 eV, or 14 to 27% of the species' change to the vacuum level. A line also depends on its structure: bonds 0.02 Å shorter moved one molecule's Hf 4f by 0.22 eV.", "substrate": {"about": "Its own lines are of a hole on one atom near the clean slab's middle, which is only 5 Å under its outermost atoms, moved by their initial-state shifts to the mean of that element's atoms there.", "binding_energy_eV": {"Hf 4f7/2": {"r²SCAN": 23.8, "HSE06": 23.9, "PBEsol": 23.3}, "O 1s": {"r²SCAN": 537.84, "HSE06": 537.95, "PBEsol": 537.83}}, "standard_deviation_of_those_atoms'_levels_in_r²SCAN_eV": {"Hf": 0.08, "O": 0.21}, "electronic_permittivity_in_the_slab's_middle_in_r²SCAN": 4.4, "change_of_the_vacuum_level_from_the_clean_face's_in_r²SCAN_eV": -0.73}, "lines": [{"line": "F 1s", "atom": "F1", "which_is": "F, bonded to Hf of the surface", "atoms_like_it_with_itself": 1, "bond_lengths_ang": {"surface Hf": [2.04]}, "height_over_the_clean_face's_outermost_heavy_atom_ang": -0.1, "binding_energy_eV": {"r²SCAN": 691.49, "HSE06": 691.46, "PBEsol": 691.43}, "shifts": [{"from": "free SF4's F bonded to S (the mean of 4 such atoms, at 693.94 eV in r²SCAN, which lie from 692.80 to 695.08)", "eV": {"r²SCAN": -2.45, "HSE06": -2.46, "PBEsol": -2.45}, "initial-state_part_in_r²SCAN_eV": -0.52, "final-state_part_in_r²SCAN_eV": -1.93}], "in_r²SCAN": {"bader_charge_without_and_with_the_hole_e": [-0.69, 0.01], "species'_gain_of_bader_electrons_with_the_hole": 0.21, "correction_for_the_hole's_images_already_included_eV": 2.54}}, {"line": "S 2p3/2", "atom": "S2", "which_is": "S in F3S (which has no bond to the surface), bonded to 3 F", "atoms_like_it_with_itself": 1, "bond_lengths_ang": {"F": [1.53, 1.54, 1.55]}, "height_over_the_clean_face's_outermost_heavy_atom_ang": 1.2, "doubt": "Its energy was slow to settle, probably as electrons drifted into a level that the hole pulls down. So every functional's value may include some or all of that transfer, and a measured line may be split, or lie higher. The functionals differ by over 1 eV, which is far more than usual.", "binding_energy_eV": {"r²SCAN": 178.08, "HSE06": 178.67, "PBEsol": 177.58}, "shifts": [{"from": "free SF4's S bonded to 4 F", "eV": {"r²SCAN": 0.68, "HSE06": 0.91, "PBEsol": 0.53}, "initial-state_part_in_r²SCAN_eV": 2.19, "final-state_part_in_r²SCAN_eV": -1.51}], "in_r²SCAN": {"bader_charge_without_and_with_the_hole_e": [2.75, 2.38], "species'_gain_of_bader_electrons_with_the_hole": 0.31, "correction_for_the_hole's_images_already_included_eV": 2.73}}, {"line": "F 1s", "atom": "F3", "which_is": "F in F3S (which has no bond to the surface), bonded to S", "atoms_like_it_with_itself": 3, "bond_lengths_ang": {"S": [1.53]}, "height_over_the_clean_face's_outermost_heavy_atom_ang": 1.9, "binding_energy_eV": {"r²SCAN": 695.92, "HSE06": 696.03, "PBEsol": 695.69}, "shifts": [{"from": "free SF4's F bonded to S (the mean of 4 such atoms, at 693.94 eV in r²SCAN, which lie from 692.80 to 695.08)", "eV": {"r²SCAN": 1.98, "HSE06": 2.11, "PBEsol": 1.8}, "initial-state_part_in_r²SCAN_eV": 3.11, "final-state_part_in_r²SCAN_eV": -1.13}], "in_r²SCAN": {"bader_charge_without_and_with_the_hole_e": [-0.65, 0.05], "species'_gain_of_bader_electrons_with_the_hole": 0.2, "range_of_the_like_atoms'_initial-state_shifts_from_this_one_eV": [-0.33, 0.06], "correction_for_the_hole's_images_already_included_eV": 2.83}}, {"line": "Hf 4f7/2", "atom": "Hf4", "which_is": "surface Hf bonded to 3 O and 4 F, and to F of the species", "atoms_like_it_with_itself": 1, "bond_lengths_ang": {"O": [1.98, 2.11, 2.28], "F": [2.05, 2.07, 2.14, 2.45], "species F": [2.04]}, "height_over_the_clean_face's_outermost_heavy_atom_ang": -2.0, "binding_energy_eV": {"r²SCAN": 24.85, "HSE06": 24.98, "PBEsol": 24.3}, "shifts": [{"from": "the substrate's own line", "eV": {"r²SCAN": 1.05, "HSE06": 1.08, "PBEsol": 1.0}, "initial-state_part_in_r²SCAN_eV": 0.75, "final-state_part_in_r²SCAN_eV": 0.3}], "in_r²SCAN": {"bader_charge_without_and_with_the_hole_e": [2.75, 2.94], "correction_for_the_hole's_images_already_included_eV": 2.3}}, {"line": "F 1s", "atom": "F5", "which_is": "surface F bonded to Hf", "atoms_like_it_with_itself": 2, "bond_lengths_ang": {"Hf": [1.91]}, "height_over_the_clean_face's_outermost_heavy_atom_ang": -0.5, "binding_energy_eV": {"r²SCAN": 691.24, "HSE06": 691.23, "PBEsol": 691.14}, "in_r²SCAN": {"bader_charge_without_and_with_the_hole_e": [-0.68, 0.04], "range_of_the_like_atoms'_initial-state_shifts_from_this_one_eV": [0.0, 0.08], "correction_for_the_hole's_images_already_included_eV": 2.4}}, {"line": "Hf 4f7/2", "atom": "Hf6", "which_is": "surface Hf bonded to 4 F and 4 O", "atoms_like_it_with_itself": 2, "bond_lengths_ang": {"F": [1.91, 2.06, 2.18, 2.25], "O": [2.08, 2.18, 2.29, 2.3]}, "height_over_the_clean_face's_outermost_heavy_atom_ang": -2.2, "binding_energy_eV": {"r²SCAN": 24.78, "HSE06": 24.9, "PBEsol": 24.22}, "shifts": [{"from": "the substrate's own line", "eV": {"r²SCAN": 0.98, "HSE06": 1.0, "PBEsol": 0.92}, "initial-state_part_in_r²SCAN_eV": 0.62, "final-state_part_in_r²SCAN_eV": 0.36}], "in_r²SCAN": {"bader_charge_without_and_with_the_hole_e": [2.73, 2.93], "range_of_the_like_atoms'_initial-state_shifts_from_this_one_eV": [0.0, 0.09], "correction_for_the_hole's_images_already_included_eV": 2.27}}], "agreement_of_the_functionals": {"shifts_whose_sign_they_agree_on": 5, "shifts_whose_sign_they_disagree_on": 0, "their_mean_span": "0.17 eV, or 12% of the shifts' mean size"}, "clean_face's_top_atoms'_binding_energies_in_r²SCAN_eV": ["F bonded to Hf, 0.0 Å deep: 690.96", "Hf bonded to 5 F and 3 O, 1.8 Å deep: 24.59", "F bonded to 2 Hf, 0.9 Å deep: 692.22", "F bonded to 3 Hf, 1.4 Å deep: 693.89", "Hf bonded to 5 F and 4 O, 2.1 Å deep: 25.17", "Hf bonded to 3 O and 4 F, 2.2 Å deep: 24.73", "Hf bonded to 3 F and 4 O, 2.7 Å deep: 24.60"], "structure": {"about": "In Å, with z along the outward normal. The atoms with lines are numbered, and the rest of the species and the slab's nearest atoms follow.", "cell_ang": [[11.87, 0.0, 0.0], [-4.945, 11.033, 0.0], [0.0, 0.0, 23.0]], "atoms": ["F1 0.00 0.00 0.00", "S2 -0.45 1.71 1.28", "F3 -1.32 0.68 1.99", "Hf4 0.66 -0.22 -1.92", "F5 0.84 -7.72 -0.41", "Hf6 -2.51 -5.22 -2.11", "F 0.88 1.37 1.97", "F -0.82 2.88 2.24", "Hf -0.11 -7.56 -2.06", "F -2.80 -6.21 -0.50", "O 0.21 1.71 -1.90", "F 2.22 -0.78 -0.71", "F -2.11 -3.59 -0.92", "F -0.48 -1.89 -1.49", "O -0.51 -5.65 -1.72", "O 0.59 -0.70 -3.98", "F 2.56 0.29 -2.74", "O -2.12 -7.24 -2.86", "F -4.58 -5.88 -2.26", "F -3.76 -3.46 -2.74", "O -1.45 0.05 -2.73", "O -1.23 -3.61 -3.11", "O -2.87 -5.32 -4.37", "F 1.76 -2.36 -2.37", "F 1.90 -7.19 -2.66", "F -2.26 1.26 -0.46", "F 1.03 3.55 0.21", "F 0.98 -9.54 -2.28", "F -1.32 -9.05 -1.32", "F 3.64 -7.42 -0.89", "F -4.75 -4.09 -0.44", "F 2.16 -4.97 -1.01"]}, "run_times": ["the ground state of a slab in VASP, in PBEsol and then r²SCAN and then HSE06, with its answer to a field (137 atoms): 6,410 s on 16 vCPUs (Intel Xeon).", "a core hole of a slab in VASP, in PBEsol and then r²SCAN and then HSE06, 6 runs (137 atoms): 2,328 to 3,439 s each on 16 vCPUs (AMD EPYC, Intel Xeon)."]}